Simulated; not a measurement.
{"subject": "Segregation of Ru in place of Ni to the Σ3 (112)[1-10] symmetric tilt boundary of NiAl (CsCl type)", "series": ["Guests in place of Ni at the Σ3 (112)[1-10] symmetric tilt boundary of NiAl (CsCl type), in which the guest changes", "Ru in place of Ni at the grain boundaries of NiAl (CsCl type), in which the boundary changes"], "method": "Plane-wave PAW r²SCAN, at a cutoff of 480 eV, with no spin–orbit coupling, zero-point energy or entropy. The periodic cell has 176 sites and one guest for every 0.80 nm² of the boundary, 9.5 Å from its images. Its size is fixed, and its second boundary, whose atoms are held, is 13.0 Å away. The learned potential PET-MAD proposed forms at the boundary from 33 starts. r²SCAN relaxed 4 of those forms, mostly the likeliest to be lowest. The perfect crystal, in a cell of 128 sites, was searched likewise. Throughout, the perfect crystal included, the guest replaces one Ni atom. It may prefer another sort of site, which isn't compared here. A guest beside a vacancy wasn't tried, and a large one may lie lower there. Relaxations ran to 0.015 eV/Å, looser than the program's default, on 5 k-points with a Gaussian smearing of 0.25 eV. Each energy is a single point on 29 k-points, at a smearing of 0.15 eV, with a search for lower electronic states, extrapolated to no smearing. In those the program solves a few k-points and interpolates to the rest, which isn't its default, and the search's trials take a coarser mesh. The other cells' meshes are about as dense. The other methods are such single points on r²SCAN's lowest structures, scaled to their own volume of NiAl: PBEsol (360 eV, lengths × 0.9993) and RPBE (360 eV, lengths × 1.0186). Neighbours are an element's atoms up to 1.25 times as far as its nearest. A Bader charge is left out where the program warned that the basins are ill-defined. A segregation energy is a form's energy less that of the guest's lowest form in the perfect crystal, so a negative one means that the boundary binds it. Whether the guest would dissolve or precipitate isn't tested.", "known_errors": "In our tests on 6 cases in conducting compounds, twice the area moved the lowest segregation energy by 0.03 eV on average (3% of the mean size, and at most 0.05 eV), and the change in the work of separation by 0.02 eV on average (2% of the mean size, and at most 0.03 eV). Harder searches on other potentials found a form over 0.05 eV lower, in the bulk or at the boundary, in 1 of 20 random cases, and on the faces in 1 of 20. The wider cells were of NiAl, RuAl and TiN, the searches were in those, ZrN and TaN, and neither had a silicide or an antisite.", "lab_check": "Too few measurements could be compared to pass or fail our segregation energies in conducting compounds. Against the only one, a loosely measured free energy in NiAl, r²SCAN bound the guest too strongly, by 438% of the measured size.", "clean_boundary": {"method": "r²SCAN", "crystal": "CsCl type", "sigma": 3, "disorientation_deg": 60.0, "energy_J_m2": 0.427, "excess_volume_A": 0.12, "work_of_separation_J_m2": 3.9, "roomiest_hole_radius_A": 1.81, "roomiest_hole_radius_in_the_bulk_A": 1.6, "repeat_in_coincidence_cells": 1, "found_by": "A search of 1,011 trials on interatomic potentials, ranked by the learned PET-MAD, varied the grains' slide, the boundary's number of atoms and its repeat, at the crystal's composition. r²SCAN relaxed the lowest candidates, and this is the lowest of those that ended soundly, or the simplest that ties with it."}, "in_the_perfect_crystal": [{"form": "in place of Ni", "r²SCAN": {"site_without_the_guest": {"neighbours": "8 Al at a mean 2.48 Å and 6 Ni at a mean 2.86 Å", "Voronoi_volume_A3": 11.7}, "guest_to_neighbours_A": {"Al": [2.51, 2.51, 2.51, 2.51, 2.51, 2.51, 2.52, 2.52], "Ni": [2.86, 2.86, 2.86, 2.86, 2.86, 2.86]}, "guest_Voronoi_volume_A3": 12.1, "largest_move_of_the_host_A": 0.04, "guest_Bader_charge_e": -3.12}}], "at_the_boundary": [{"form": "in place of Ni, on the plane (the roomiest site)", "such_places_per_nm2": 4.98, "r²SCAN": {"site_without_the_guest": {"neighbours": "8 Al at a mean 2.52 Å and 6 Ni at a mean 2.88 Å", "Voronoi_volume_A3": 12.3}, "guest_to_neighbours_A": {"Al": [2.5, 2.51, 2.55, 2.55, 2.56, 2.56, 2.56, 2.56], "Ni": [2.89, 2.89, 2.9, 2.9, 2.92, 2.92]}, "guest_Voronoi_volume_A3": 12.6, "largest_move_of_the_host_A": 0.04, "guest_Bader_charge_e": -3.34, "segregation_energy_eV": -0.11}}, {"form": "in place of Ni, 2.4 Å from the plane", "such_places_per_nm2": 9.96, "r²SCAN": {"site_without_the_guest": {"neighbours": "8 Al at a mean 2.48 Å and 6 Ni at a mean 2.88 Å", "Voronoi_volume_A3": 11.8}, "guest_to_neighbours_A": {"Al": [2.48, 2.48, 2.5, 2.51, 2.53, 2.53, 2.54, 2.54], "Ni": [2.86, 2.86, 2.86, 2.88, 2.88, 2.9]}, "guest_Voronoi_volume_A3": 12.1, "largest_move_of_the_host_A": 0.04, "segregation_energy_eV": -0.09}}, {"form": "in place of Ni, 3.6 Å from the plane (the tightest site)", "such_places_per_nm2": 9.96, "r²SCAN": {"site_without_the_guest": {"neighbours": "8 Al at a mean 2.47 Å and 6 Ni at a mean 2.86 Å", "Voronoi_volume_A3": 11.6}, "guest_to_neighbours_A": {"Al": [2.48, 2.5, 2.51, 2.51, 2.51, 2.51, 2.53, 2.53], "Ni": [2.84, 2.85, 2.85, 2.85, 2.88, 2.88]}, "guest_Voronoi_volume_A3": 12.0, "largest_move_of_the_host_A": 0.05, "segregation_energy_eV": -0.06}}, {"form": "in place of Ni, 1.3 Å from the plane", "such_places_per_nm2": 9.96, "r²SCAN": {"site_without_the_guest": {"neighbours": "7 Al at a mean 2.49 Å and 6 Ni at a mean 2.80 Å", "Voronoi_volume_A3": 12.0}, "guest_to_neighbours_A": {"Al": [2.49, 2.5, 2.5, 2.52, 2.53, 2.56, 2.56], "Ni": [2.57, 2.86, 2.86, 2.86, 2.87, 2.88]}, "guest_Voronoi_volume_A3": 12.5, "largest_move_of_the_host_A": 0.09, "segregation_energy_eV": 0.14}}], "lowest_form": {"segregation_energy_eV": {"r²SCAN": -0.11, "PBEsol": -0.13, "RPBE": -0.11}, "agreement": "The methods agree on the sign. In r²SCAN, PBEsol and RPBE the boundary binds the guest. They span 0.02 eV, or 15% of the largest."}, "cohesion": {"method": "The cell is parted at a weak cut, though not the weakest, by 13 Å of vacuum, with a dipole correction, and relaxed. The change in the work of separation is the guest's energy on the faces less that in its lowest form at the boundary (Rice and Wang's measure), so a positive one strengthens it and a negative one embrittles it. This is ideal brittle parting, with no plasticity, and it matters only as far as the guest gathers there. r²SCAN relaxed 3 of the potential's forms on the faces.", "lab_check": "Too few measurements could be compared to pass or fail our changes to cohesion in conducting compounds. r²SCAN had the right sign for 0 of 2 guests that mechanical tests find to strengthen NiAl's boundaries, or for 2 of 2 with the guest left where the cut finds it. No other compound was checked.", "with_the_guest_in_its_lowest_form_on_or_just_under_either_face": {"form": "in place of Ni, 2.3 Å beneath the outermost plane of a face that ends in Al and Ni", "r²SCAN": {"site_without_the_guest": {"neighbours": "8 Al at a mean 2.49 Å and 6 Ni at a mean 2.84 Å", "Voronoi_volume_A3": 11.7}, "guest_to_neighbours_A": {"Al": [2.48, 2.51, 2.51, 2.51, 2.51, 2.52, 2.57, 2.57], "Ni": [2.78, 2.84, 2.85, 2.87, 2.89, 2.89]}, "guest_Voronoi_volume_A3": 12.2, "largest_move_of_the_host_A": 0.07, "guest_Bader_charge_e": -2.97, "change_in_work_function_eV": -0.01, "segregation_energy_eV": -0.11}, "change_in_work_of_separation_eV_per_guest": {"r²SCAN": 0.0, "PBEsol": 0.03, "RPBE": 0.04}, "at_this_coverage": {"r²SCAN": {"J_m2": 0.0, "percent_of_the_clean_work": 0.0}}, "agreement": "In r²SCAN, PBEsol and RPBE the value is within 0.05 eV of zero."}, "with_the_guest_left_where_that_cut_finds_it": {"form": "in place of Ni, in the outermost plane of a face that ends in Al and Ni", "r²SCAN": {"site_without_the_guest": {"neighbours": "5 Al at a mean 2.41 Å and 3 Ni at a mean 2.73 Å"}, "guest_to_neighbours_A": {"Al": [2.42, 2.44, 2.44, 2.5, 2.53], "Ni": [2.82, 2.82, 2.89]}, "largest_move_of_the_host_A": 0.06, "guest_Bader_charge_e": -2.48, "change_in_work_function_eV": -0.01, "segregation_energy_eV": 0.47}, "change_in_work_of_separation_eV_per_guest": {"r²SCAN": 0.58, "PBEsol": 0.65, "RPBE": 0.58}, "at_this_coverage": {"r²SCAN": {"J_m2": 0.12, "percent_of_the_clean_work": 3.0}}, "agreement": "The methods agree on the sign. In r²SCAN, PBEsol and RPBE it raises the work of this parting, which isn't the easiest. They span 0.07 eV, or 11% of the largest."}}, "structure": {"about": "The lowest form at the boundary, relaxed in r²SCAN, in Å, from the guest outwards. The boundary is normal to z.", "cell": [[8.1, 4.96, 0.0], [-8.1, 4.96, 0.0], [0.0, 0.0, 25.951]], "atoms": "Ru 0.00 0.00 0.00; Al 0.00 -2.50 0.00; Al 0.00 2.51 0.00; Al 0.00 -0.82 -2.41; Al 0.00 -0.82 2.41; Al -2.03 0.85 -1.31; Al -2.03 0.84 1.31; Al 2.03 0.84 1.31; Al 2.03 0.85 -1.31; Ni -2.03 -1.62 -1.27; Ni 2.04 -1.62 -1.27; Ni -2.03 -1.62 1.27; Ni 2.04 -1.62 1.27; Ni 0.00 1.69 2.38; Ni 0.00 1.69 -2.38; Ni 0.00 -3.30 -2.38; Ni 0.00 -3.30 2.38; Ni 4.07 0.00 0.00; Ni -4.07 0.00 0.00; Ni -2.03 3.37 1.26; Ni -2.03 0.00 -3.60; Ni 2.03 3.37 1.26; Ni 2.03 0.00 -3.60; Ni -2.03 3.37 -1.26; Ni -2.03 0.00 3.60; Ni 2.03 0.00 3.60; Ni 2.03 3.38 -1.26; Al -4.05 -2.47 0.00; Al 4.05 -2.47 0.00; Al -4.04 -0.80 -2.39; Al -4.05 -0.81 2.39; Al 4.05 -0.80 -2.39; Al 4.05 -0.81 2.39; Al 0.00 4.15 2.39; Al 0.00 4.15 -2.39; Al -2.02 -2.46 -3.57; Al 2.03 -2.46 -3.57; Al -2.02 -2.47 3.57; Al 2.03 -2.47 3.57; Al -2.03 2.50 -3.56; Al -2.03 2.49 3.56; Al 2.03 2.49 3.56; Al 2.03 2.50 -3.56; Al 0.00 0.83 -4.73; Al 0.00 0.83 4.74; Ni 0.00 4.96 0.00; Ni -4.05 1.69 -2.35; Ni -4.05 1.69 2.35; Ni 4.06 1.69 2.35; Ni 4.06 1.69 -2.35; Ni 0.00 -1.65 -4.74; Ni 0.00 -1.65 4.74; Ni 0.00 3.30 -4.72; Ni 0.00 3.30 4.72; Al -6.08 0.85 -1.31; Al -6.08 0.84 1.31; Al 6.08 0.84 1.31; Al 6.08 0.85 -1.31; Al 0.00 -4.13 -4.74; Al -4.05 0.84 -4.73; Al 0.00 -4.13 4.74; Al -4.05 0.84 4.73; Al 4.06 0.84 -4.73; Al 4.06 0.84 4.73; Al -2.02 -0.82 -5.92; Al 2.03 -0.82 -5.92; Al -2.02 -0.82 5.92; Al 2.03 -0.82 5.92; Ni -2.02 1.65 -5.89; Ni -2.02 1.65 5.89; Ni 2.03 1.65 -5.89; Ni 2.03 1.65 5.89; Ni -4.05 -1.64 -4.74; Ni -4.05 -1.65 4.74; Ni 4.05 -1.64 -4.74; Ni 4.05 -1.65 4.74; Ni -2.02 -3.31 -5.89; Ni 2.03 -3.31 -5.89; Ni -2.02 -3.31 5.89; Ni 2.03 -3.31 5.89; Ni -6.07 0.00 -3.59; Ni -6.07 0.00 3.59; Ni 6.08 0.00 -3.59; Ni 6.08 0.00 3.59; Ni 0.00 0.03 -7.10; Ni 0.00 0.03 7.10; Al 0.00 -2.46 -7.07; Al 0.00 -2.46 7.07; Al 0.00 2.50 -7.06; Al 0.00 2.50 7.07; Ni -4.05 0.03 -7.09; Ni -4.05 0.03 7.10; Ni 4.05 0.03 -7.10; Ni 4.05 0.03 7.10; Al -4.05 -2.46 -7.07; Al 4.05 -2.46 -7.07; Al -4.05 -2.46 7.07; Al 4.05 -2.46 7.07; Al -6.08 -0.82 -5.91; Al -6.08 -0.82 5.91; Al 6.08 -0.82 -5.91; Al 6.08 -0.82 5.91; Al -2.02 0.84 -8.25; Al 2.03 0.84 -8.25; Al -2.02 0.84 8.25; Al 2.03 0.84 8.25; Ni 0.00 -4.93 -7.10; Ni -2.02 -1.63 -8.25; Ni 0.00 -4.93 7.10; Ni 2.03 -1.63 -8.25; Ni -2.02 -1.63 8.25; Ni 2.03 -1.63 8.25; Ni -2.02 3.33 -8.24; Ni -2.02 3.33 8.24; Ni 2.03 3.33 -8.24; Ni 2.03 3.33 8.24; Al 0.00 -0.81 -9.42; Al 0.00 -0.82 9.42; Ni 0.00 1.68 -9.39; Ni 0.00 1.68 9.40; Ni 0.00 -3.28 -9.40; Ni 0.00 -3.28 9.40; Al -4.05 -0.81 -9.41; Al -6.07 0.84 -8.25; Al 4.05 -0.82 -9.41; Al -6.07 0.84 8.25; Al -4.05 -0.82 9.42; Al 6.08 0.84 -8.25; Al 4.05 -0.82 9.42; Al 6.08 0.84 8.25; Al 0.00 4.15 -9.42; Al 0.00 4.14 9.42; Ni -4.05 1.68 -9.39; Ni 4.05 1.68 -9.40; Ni -4.05 1.68 9.40; Ni 4.05 1.68 9.40; Ni 2.03 0.00 -10.62; Ni -2.02 0.00 -10.62; Ni -2.02 0.00 10.62; Ni 2.03 0.00 10.62; Al -2.02 -2.47 -10.59; Al 2.03 -2.47 -10.59; Al -2.02 -2.47 10.60; Al 2.03 -2.47 10.60; Al -2.02 2.49 -10.59; Al 2.03 2.49 -10.59; Al 2.03 2.49 10.59; Al -2.02 2.49 10.59; Al 0.00 0.83 -11.67; Al 0.00 0.83 11.67; Ni 0.00 -1.68 -11.71; Ni 0.00 -1.68 11.72; Ni 0.00 3.28 -11.71; Ni 0.00 3.28 11.72; Ni -6.07 0.00 -10.62; Ni 6.08 0.00 -10.62; Ni -6.07 0.00 10.62; Ni 6.08 0.00 10.62; Al 0.00 -4.13 -11.67; Al -4.05 0.83 -11.67; Al 0.00 -4.13 11.67; Al 4.05 0.83 -11.67; Al -4.05 0.83 11.67; Al 4.05 0.83 11.67; Ni -4.05 -1.68 -11.71; Ni 4.05 -1.68 -11.71; Ni -4.05 -1.68 11.72; Ni 4.05 -1.68 11.72; Al -2.02 -0.81 -12.97; Al 2.03 -0.81 -12.97; Ni -2.02 1.67 -12.97; Ni 2.03 1.67 -12.97; Ni -2.02 -3.29 -12.97; Ni 2.03 -3.29 -12.97; Al -6.07 -0.81 -12.97; Al 6.08 -0.81 -12.97"}, "run_times": ["relaxations with the learned potential PET-MAD, which propose the guest's sites, 3 runs (128 to 176 atoms): 31 to 304 s each on 16 vCPUs (AMD EPYC).", "r²SCAN relaxation, 9 runs (128 to 176 atoms): 86 to 403 s each on 8 vCPUs (AMD EPYC).", "r²SCAN single point, with a search for lower electronic states, in the DFT code, 7 runs (128 to 176 atoms): 30 to 72 s each on one H200.", "PBEsol stresses of the perfect crystal, for its lattice, in the DFT code (2 atoms): 5 s on 16 vCPUs (AMD EPYC).", "PBEsol single point, with a search for lower electronic states, in the DFT code, 2 runs (128 to 176 atoms): 19 to 32 s each on one H100.", "PBEsol single point, with a search for lower electronic states, in the DFT code, 3 runs (128 to 176 atoms): 56 to 456 s each on 16 vCPUs (AMD EPYC).", "RPBE stresses of the perfect crystal, for its lattice, in the DFT code (2 atoms): 7 s on 16 vCPUs (AMD EPYC).", "RPBE single point, with a search for lower electronic states, in the DFT code, 2 runs (128 to 176 atoms): 21 to 27 s each on one H200.", "RPBE single point, with a search for lower electronic states, in the DFT code, 3 runs (128 to 176 atoms): 88 to 394 s each on 16 vCPUs (AMD EPYC).", "r²SCAN single point, with a search for lower electronic states, in the DFT code, 4 runs (176 atoms): 54 to 79 s each on one H100.", "PBEsol single point, with a search for lower electronic states, in the DFT code, 2 runs (176 atoms): 21 to 37 s each on one H200.", "r²SCAN relaxation, 2 runs (176 atoms): 18 to 19 s each on one H100.", "r²SCAN relaxation, 2 runs (176 atoms): 12 to 18 s each on one H200.", "RPBE single point, with a search for lower electronic states, in the DFT code, 2 runs (176 atoms): 29 to 39 s each on one H100."]}